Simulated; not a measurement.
{"formula": "Y2C", "space_group": "P-3m1", "property": "one free layer's structure and bands, and the energy to peel it off the crystal", "method": {"name": "r²SCAN+rVV10", "program": "dft", "known_error": "Layers with moments or a Hubbard U are all but untested against measurement, and in our tests of r²SCAN+rVV10 on others its exfoliation energies lay within the wide scatter of measurements for three crystals and 35% under the one measurement for a fourth, and of gapless layers only graphene has been compared, whose work function it put 0.3 eV too low."}, "notes": ["The layer's values leave out spin–orbit coupling.", "The free layer keeps the order of spins that it has within the crystal, though the crystal as a whole is antiferromagnetic, and no other was tried.", "r²SCAN can give a metal moments that the real one lacks, so the layer's may be false, and so may the bands that it has with them.", "The layer was relaxed with about 14 Å of vacuum between its images, keeping its symmetry, and wasn't tested for distortions or unstable vibrations. Its cell is converged to about 0.3% by its stress, with any steps made between relaxations in fixed cells.", "The space group and the ground state are the bulk crystal's, as are the sizes of the errors in the later notes, though their warnings about the method hold for the layer too."], "caution": "Some of these results are doubtful; see the notes after them.", "structure": {"free_layer": {"layer_group_in_its_standard_setting": "p-3m1", "cell": {"a": 3.601, "b": 3.601, "gamma": 120.0}, "columns": ["element", "x", "y", "height_Å", "moment_within_its_sphere_μB"], "atoms": [["Y", 0.3333, 0.6667, -1.329, 0.18], ["Y", 0.6667, 0.3333, 1.329, 0.18], ["C", 0.0, 0.0, 0.0, -0.03]], "relaxed_in": "r²SCAN+rVV10"}, "bulk_crystal": {"cell": {"a": 3.615, "c": 6.159}, "sites": [["Y", "2d", "1/3", "2/3", 0.2186], ["C", "1a", 0, 0, 0]], "relaxed_in": "r²SCAN+rVV10", "starting_structure": "a calculated one from the Alexandria database"}}, "values": {"exfoliation_energy_meV_per_Å2": 113.7, "exfoliation_energy_meV_per_atom": 429, "exfoliation_energy_from_a_better_stacking_meV_per_Å2": 119.1, "layer_band_gap_eV": 0.0, "layer_states_at_fermi_level_per_eV_per_atom": 1.01, "layer_work_function_eV": 3.67, "layer_magnetic_order": "ferromagnetic", "layer_net_moment_μB_per_formula_unit": 1.98, "layer_thickness_between_outermost_nuclei_Å": 2.66, "layer_strain_when_freed_percent": -0.4, "layer_spacing_in_the_crystal_Å": 6.16, "shortest_contact_between_layers_Å": 4.05}, "ground_state": {"method": "r²SCAN+rVV10", "program": "dft", "energy_above_hull_meV_per_atom": 22, "magnetic_order": "antiferromagnetic"}, "notes_on_the_results": {"notes": ["By an estimate from runs of rigid layers, the crystal would gain 5.4 meV/Å² by sliding its layers to another stacking.", "The shortest contact between the crystal's layers is Y–Y, which may be partly a chemical bond, unlike those in the van der Waals crystals of our tests.", "The remaining notes are on the crystal's structure and ground state.", "The crystal lies 22 meV per atom above another structure of this formula, a measured one (COD 1531888) in space group R-3m.", "Only some starts reach its moments, and DFT often gives such a metal moments that the real one lacks, so this one's may not be real."]}, "run_times": {"this_property": ["r²SCAN+rVV10 single point, 5 runs (6 atoms, 1,350 k-points, spin-polarised): 10 s to 1.8 min each on 16 vCPUs (AMD EPYC), summing to 5.4 min.", "r²SCAN+rVV10 single point, 2 runs (3 atoms, 225 k-points, spin-polarised, cell with vacuum): 13 to 16 s each on 4 vCPUs (AMD EPYC).", "r²SCAN+rVV10 relaxation in a fixed cell, 3 runs (3 atoms, 225 k-points, spin-polarised, cell with vacuum, 3 steps): 8 to 9 s each on 16 vCPUs (AMD EPYC), summing to 25 s.", "r²SCAN+rVV10 single point with band energies (3 atoms, 225 k-points, bands at 138 k-points, spin-polarised, cell with vacuum): 10 s on 16 vCPUs (AMD EPYC).", "r²SCAN+rVV10 single point with band energies (3 atoms, 225 k-points, bands at 77 k-points, spin-polarised, cell with vacuum): 23 s on 4 vCPUs (AMD EPYC).", "Together these used 99 vCPU-minutes."]}}